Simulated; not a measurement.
{"formula": "HfO2", "space_group": "P2_1/c", "property": "a dopant's or impurity's charge states, levels and formation energy", "of": {"defect": "Re on Hf's site"}, "series": ["Guests on Hf's site in HfO2 (P2_1/c)", "Re on Hf's site in different crystals"], "results": {"r²SCAN": {"method": {"name": "r²SCAN supercell at one k-point, searched from several starting structures in PBEsol, corrected for its size, and set against HSE06's band edges, with the energies of the states that are stable or nearly so from a larger supercell of 144 atoms", "program": "VASP 6.6.1 for the supercells and the alignment of the band edges, and our DFT code for the host's permittivities, gap in HSE06 and competing phases, with our own scripts for the search, the relaxations and the size correction", "known_error": "As it's run here, against 33 measured levels of 4d and 5d metals on a site (21 in Si or Ge), this method was 0.18 eV off on average, or 14% of the gap (35% at worst), and mostly too high, where guessing mid-gap is 26% off. Any that it didn't find in the gap (5) count as at its edge. That passed our mark. The tests of the method as it's run here weren't blind: the calculation, and our rules for which values count, were refined after results on those cases had been seen, though nothing was fitted to them. Formation energies were checked only for 8 interstitial 3d metals in Si, and were 0.43 eV (16%) from measured ones on average, and mostly too low.", "formation_energies": "They are VASP's, all lowered by 0.63 eV, which is our DFT code's difference from it on single points at a charge of +1, each with its own elements. That is because VASP's PAW files here are lighter. At a charge of −5 the shifted energy still lies about 0.35 eV below our DFT code's. The codes' difference can change with the guest's valence and bonds, so at another charge most of that shift may not apply."}, "values": {"host_band_gap_in_HSE06_eV": 5.68, "stable_charges": [3, 2, 1, 0, -1, -4, -5], "further_charges_may_be_stable": true, "transition_levels": [{"charges": "+3/+2", "above_valence_band_eV": 1.24, "below_conduction_band_eV": 4.45}, {"charges": "+2/+1", "above_valence_band_eV": 1.83, "below_conduction_band_eV": 3.86}, {"charges": "+1/0", "above_valence_band_eV": 2.93, "below_conduction_band_eV": 2.76}, {"charges": "0/-1", "above_valence_band_eV": 4.48, "below_conduction_band_eV": 1.21}, {"charges": "-1/-4", "above_valence_band_eV": 4.83, "below_conduction_band_eV": 0.85}, {"charges": "-4/-5", "above_valence_band_eV": 4.95, "below_conduction_band_eV": 0.73}], "formation_energy_with_fermi_level_at_valence_band_top_eV": {"+3": -4.64, "+2": -3.4, "+1": -1.57, "0": 1.35, "-1": 5.83, "-2": 10.9, "-3": 15.55, "-4": 20.33, "-5": 25.28}, "formation_energy_with_fermi_level_in_mid_gap_eV": 1.27, "growth_for_these_energies": {"favours_the_defect": "most", "chemical_potentials_from_elements_at_0_K_eV": {"Re": 0.0, "Hf": -6.48}, "in_equilibrium_with": ["solid ReO₂ from the Materials Project"]}, "unpaired_electrons": {"+3": 0, "+2": 1, "+1": 2, "0": 3, "-1": 2, "-4": 1, "-5": 0}, "capture_of_a_carrier": {"charge_before": 0, "captures": "hole", "zero_phonon_line_eV": 2.93, "relaxation_energy_eV": 1.3, "mean_phonon_energy_meV": 50, "huang_rhys_factor": 25.8, "classical_barrier_to_nonradiative_capture_eV": 0.51, "emission_peak_if_radiative_eV": 1.63, "emission_width_at_300_K_eV": 0.7}}, "bader_charges": {"method": "Bader's partition of r²SCAN's density in our DFT code, on VASP's structures and spins, in units of e. They are usually much smaller than formal charges.", "by_the_cell's_charge": {"+3": {"guest": 3.06, "atom_that_it_replaces": 2.73, "nearest_neighbours": [{"element": "O", "count": 7, "mean_charge": -1.17, "in_the_perfect_crystal": -1.37}]}, "+2": {"guest": 2.83, "atom_that_it_replaces": 2.73, "nearest_neighbours": [{"element": "O", "count": 7, "mean_charge": -1.22, "in_the_perfect_crystal": -1.37}]}, "+1": {"guest": 2.58, "atom_that_it_replaces": 2.73, "nearest_neighbours": [{"element": "O", "count": 7, "mean_charge": -1.27, "in_the_perfect_crystal": -1.37}]}, "0": {"guest": 2.28, "atom_that_it_replaces": 2.73, "nearest_neighbours": [{"element": "O", "count": 6, "mean_charge": -1.3, "in_the_perfect_crystal": -1.36}]}, "−1": {"guest": 1.85, "atom_that_it_replaces": 2.73, "nearest_neighbours": [{"element": "O", "count": 6, "mean_charge": -1.32, "in_the_perfect_crystal": -1.36}]}, "−4": {"guest": 0.66, "atom_that_it_replaces": 2.73, "nearest_neighbours": [{"element": "O", "count": 4, "mean_charge": -1.33, "in_the_perfect_crystal": -1.36}]}, "−5": {"guest": 0.34, "atom_that_it_replaces": 2.73, "nearest_neighbours": [{"element": "Hf", "count": 1, "mean_charge": 2.21, "in_the_perfect_crystal": 2.73}, {"element": "O", "count": 4, "mean_charge": -1.33, "in_the_perfect_crystal": -1.36}]}}}, "second_code": {"method": "Our DFT code repeated the stable states in r²SCAN as single points on VASP's structures and spins, with its own PAW files and its own energies of the elements. It then searched each for a lower electronic state, with the spin free and the atoms held. The structures, the band edges, any change in a larger supercell and any hydrogen-like estimate are taken from the first calculation, so those aren't checked.", "levels_above_valence_band": {"(+3/+2)": {"VASP_eV": 1.24, "dft_eV": 1.39, "difference_as_percent_of_the_gap": 2.8}, "(+2/+1)": {"VASP_eV": 1.83, "dft_eV": 2.0, "difference_as_percent_of_the_gap": 3.1}, "(+1/0)": {"VASP_eV": 2.93, "dft_eV": 3.08, "difference_as_percent_of_the_gap": 2.7}, "(0/−1)": {"VASP_eV": 4.48, "dft_eV": 4.64, "difference_as_percent_of_the_gap": 2.8}, "(−1/−4)": {"VASP_eV": 4.83, "dft_eV": 4.82, "difference_as_percent_of_the_gap": -0.2}, "(−4/−5)": {"VASP_eV": 4.95, "dft_eV": 5.02, "difference_as_percent_of_the_gap": 1.1}}, "formation_energy_from_the_elements_in_mid_gap": {"dft_eV": 7.74, "difference_as_percent": -7.6}, "search_by_charge": {"+3": "It found no state more than 0.05 eV lower.", "+2": "It found no state more than 0.05 eV lower.", "+1": "It found no state more than 0.05 eV lower.", "0": "It found no state more than 0.05 eV lower.", "−1": "It found no state more than 0.05 eV lower.", "−4": "It found no state more than 0.05 eV lower.", "−5": "It found no state more than 0.05 eV lower."}}, "g0w0": {"method": "Our DFT code ran G₀W₀ from r²SCAN, without spin–orbit coupling, on the host's own cell, with a k-mesh of 3×3×3, and on the defect's closed shells, with the supercell's 72 sites and one k-point. A closed shell's quasiparticle gives the level with the atoms held, and our own code corrects that for the cell's size, taking its charge as a point. VASP's energy of the relaxation that follows is added where an electron leaves, and subtracted where one arrives. A level that takes several electrons at once is the mean of its steps. These levels weren't converged in the cell's size or checked against measurements, and a d or f level can depend strongly on the functional from which G₀W₀ starts.", "host's_gap_eV": 6.11, "levels": {"(+3/+2)": {"r²SCAN's_level_as_percent_of_HSE06's_gap": 22, "G₀W₀'s_level_above_its_valence_band_eV": 1.23, "as_percent_of_its_gap": 20, "steps": [{"from_charge": 3, "to_charge": 2, "G₀W₀'s_level_with_the_atoms_held_eV": 1.98, "r²SCAN's_relaxation_energy_eV": 0.69, "change_in_a_larger_supercell_eV": -0.05}]}, "(−4/−5)": {"r²SCAN's_level_as_percent_of_HSE06's_gap": 87, "G₀W₀'s_level_above_its_valence_band_eV": 5.18, "as_percent_of_its_gap": 85, "steps": [{"from_charge": -5, "to_charge": -4, "G₀W₀'s_level_with_the_atoms_held_eV": 4.46, "r²SCAN's_relaxation_energy_eV": 0.71, "change_in_a_larger_supercell_eV": 0.01}]}}}}, "HSE06": {"method": {"name": "HSE06 supercell at one k-point, with the atoms relaxed from where r²SCAN left them after a search in PBEsol, and also from where the other hybrid did, and corrected for its size, with r²SCAN's changes of energy in a larger supercell of 144 atoms", "program": "Our DFT code, after the semilocal runs in VASP 6.6.1, with our own scripts for the search, the relaxations and the size correction", "known_error": "As it's run here, against 33 measured levels of 4d and 5d metals on a site (21 in Si or Ge), this method was 0.12 eV off on average, or 10% of the gap (32% at worst), and mostly too high, where guessing mid-gap is 26% off. Any that it didn't find in the gap (6) count as at its edge. That passed our mark. The tests of the method as it's run here weren't blind: the calculation, and our rules for which values count, were refined after results on those cases had been seen, though nothing was fitted to them."}, "values": {"host_band_gap_eV": 5.72, "stable_charges": [3, 2, 1, 0, -1, -4, -5], "transition_levels": [{"charges": "+3/+2", "above_valence_band_eV": 1.19, "below_conduction_band_eV": 4.53}, {"charges": "+2/+1", "above_valence_band_eV": 1.88, "below_conduction_band_eV": 3.84}, {"charges": "+1/0", "above_valence_band_eV": 2.98, "below_conduction_band_eV": 2.75}, {"charges": "0/-1", "above_valence_band_eV": 4.67, "below_conduction_band_eV": 1.06}, {"charges": "-1/-4", "above_valence_band_eV": 5.02, "below_conduction_band_eV": 0.7}, {"charges": "-4/-5", "above_valence_band_eV": 5.21, "below_conduction_band_eV": 0.52}], "capture_of_a_carrier": {"charge_before": 0, "captures": "hole", "zero_phonon_line_eV": 2.98, "relaxation_energy_eV": 1.43, "mean_phonon_energy_meV": 55, "huang_rhys_factor": 25.9, "classical_barrier_to_nonradiative_capture_eV": 0.42, "emission_peak_if_radiative_eV": 1.55, "emission_width_at_300_K_eV": 0.75}}}, "DD-RSH-CAM": {"method": {"name": "DD-RSH-CAM supercell at one k-point, with the atoms relaxed from where r²SCAN left them after a search in PBEsol, and also from where the other hybrid did, and corrected for its size, with r²SCAN's changes of energy in a larger supercell of 144 atoms", "program": "Our DFT code, after the semilocal runs in VASP 6.6.1, with our own scripts for the search, the relaxations and the size correction", "known_error": "As it's run here, against 31 measured levels of 4d and 5d metals on a site (21 in Si or Ge), this method was 0.17 eV off on average, or 13% of the gap (32% at worst), and mostly too high, where guessing mid-gap is 25% off. Any that it didn't find in the gap (6) count as at its edge. That passed our mark. It gave no value for 2 more. The tests of the method as it's run here weren't blind: the calculation, and our rules for which values count, were refined after results on those cases had been seen, though nothing was fitted to them."}, "values": {"host_band_gap_eV": 6.84, "stable_charges": [3, 2, 1, 0, -1, -4, -5], "transition_levels": [{"charges": "+3/+2", "above_valence_band_eV": 1.67, "below_conduction_band_eV": 5.17}, {"charges": "+2/+1", "above_valence_band_eV": 2.29, "below_conduction_band_eV": 4.56}, {"charges": "+1/0", "above_valence_band_eV": 3.39, "below_conduction_band_eV": 3.45}, {"charges": "0/-1", "above_valence_band_eV": 5.41, "below_conduction_band_eV": 1.43}, {"charges": "-1/-4", "above_valence_band_eV": 5.88, "below_conduction_band_eV": 0.97}, {"charges": "-4/-5", "above_valence_band_eV": 6.02, "below_conduction_band_eV": 0.82}], "capture_of_a_carrier": {"charge_before": 1, "captures": "electron", "zero_phonon_line_eV": 3.45, "relaxation_energy_eV": 1.83, "mean_phonon_energy_meV": 64, "huang_rhys_factor": 28.5, "classical_barrier_to_nonradiative_capture_eV": 0.36, "emission_peak_if_radiative_eV": 1.62, "emission_width_at_300_K_eV": 0.88}}}}, "formation_energy_from_the_elements_in_mid_gap": {"about": "The guest comes from its element at 0 K, and any atom that it replaces returns to its own, so no compound limits their chemical potentials. The Fermi level is in the middle of HSE06's gap, and each method has its own lowest charge there. The elements have r²SCAN's structures and magnetic orders in each method, but for weak moments and moves worth under 0.05 eV, and any change that r²SCAN found in a larger supercell is added in each. Unless it's noted otherwise, the r²SCAN and rev-vdW-DF2 values are VASP's, shifted by our DFT code's difference from it on single points in r²SCAN. The HSE06 value comes from the same code and supercells as its levels, with no dispersion forces. The rev-vdW-DF2 value comes from single points in VASP on r²SCAN's structures and spins, at each charge within 0.5 eV of the lowest in r²SCAN. HSE06's and rev-vdW-DF2's formation energies haven't been checked against measurements. HSE06's value rests on elemental Hf and Re, and a hybrid is poorly suited to a metal with partly filled d bands. The shift of VASP's values is 0.63 eV downwards.", "r²SCAN": {"program": "VASP, shifted towards our DFT code", "charge": 1, "energy_eV": 7.74}, "HSE06": {"program": "our DFT code", "charge": 1, "energy_eV": 7.64, "by_charge_with_fermi_level_at_valence_band_top_eV": {"+3": 1.7, "+2": 2.89, "+1": 4.78, "0": 7.75, "−1": 12.42, "−4": 27.48, "−5": 32.68}}, "rev-vdW-DF2": {"program": "VASP, shifted towards our DFT code", "charge": 1, "energy_eV": 7.58}, "agreement": {"on_the_sign": "they agree", "spread_eV": 0.16, "spread_as_percent_of_the_mean_size": 2}}, "explaining_quantities": {"about": "These are for the first supercell, and the charges that came out stable, except those whose energy is only an estimate. Each functional relaxes from the last one's structure, and stops once it's predicted to gain under 8 meV more (16 in r²SCAN, after its first step), so distances may be a few hundredths of an Å off its own minimum, or still the last one's. One k-point can split bonds that should be equal, by as much as 6% for a soft centre in a narrow gap, and so a splitting of that size doesn't show a real distortion. A guest's move off its site may be false too. Orbitals are Kohn–Sham ones at the supercell's one k-point, which misses the band edges, and count from that functional's own valence-band top with no correction for the cell's charge, so they aren't transition levels. The nearest atoms needn't all be bonded.", "host_band_edges_on_r²SCAN's_structure_with_the_mean_potentials_aligned": {"r²SCAN": {"valence_band_top_eV": 0.0, "conduction_band_bottom_eV": 4.55}, "HSE06": {"valence_band_top_eV": -0.7, "conduction_band_bottom_eV": 4.98}}, "host_static_permittivity_in_r²SCAN_principal_values": [14.6, 18.2, 20.1], "r²SCAN": {"moments_and_shares": "within VASP's atomic spheres", "nearest_atoms_of_the_replaced_atom_Å": {"O": [2.04, 2.05, 2.13, 2.14, 2.16, 2.24, 2.25]}, "by_charge": {"+3": {"no_atom_moved_in_this_functional": true, "nearest_atoms_Å": {"O": [1.85, 1.86, 1.91, 1.98, 2.01, 2.16, 2.18]}, "guest_off_its_site_Å": 0.02, "largest_move_of_a_host_atom_Å": 0.24, "the_cell's_moment_μB": 0, "highest_filled_orbital": {"eV": -0.15, "percent_on_the_guest": 0}, "lowest_empty_orbital": {"eV": 1.2, "percent_on_the_guest": 62}}, "+2": {"no_atom_moved_in_this_functional": true, "nearest_atoms_Å": {"O": [1.88, 1.9, 2.0, 2.01, 2.02, 2.16, 2.21]}, "guest_off_its_site_Å": 0.04, "largest_move_of_a_host_atom_Å": 0.18, "the_cell's_moment_μB": 1, "moment_on_the_guest_μB": 0.82, "highest_filled_orbital": {"eV": 0.9, "percent_on_the_guest": 61}, "lowest_empty_orbital": {"eV": 1.66, "percent_on_the_guest": 62}}, "+1": {"no_atom_moved_in_this_functional": true, "nearest_atoms_Å": {"O": [1.96, 2.0, 2.02, 2.08, 2.09, 2.14, 2.15]}, "guest_off_its_site_Å": 0.03, "largest_move_of_a_host_atom_Å": 0.11, "the_cell's_moment_μB": 2, "moment_on_the_guest_μB": 1.62, "highest_filled_orbital": {"eV": 1.24, "percent_on_the_guest": 62}, "lowest_empty_orbital": {"eV": 3.01, "percent_on_the_guest": 76}}, "0": {"no_atom_moved_in_this_functional": true, "nearest_atoms_Å": {"O": [1.96, 2.0, 2.04, 2.1, 2.14, 2.14, 2.73]}, "guest_off_its_site_Å": 0.22, "largest_move_of_a_host_atom_Å": 0.26, "the_cell's_moment_μB": 3, "moment_on_the_guest_μB": 2.5, "highest_filled_orbital": {"eV": 1.73, "percent_on_the_guest": 69}, "lowest_empty_orbital": {"eV": 3.86, "percent_on_the_guest": 74}}, "-1": {"nearest_atoms_Å": {"O": [2.02, 2.04, 2.11, 2.15, 2.2, 2.23, 2.69]}, "guest_off_its_site_Å": 0.2, "largest_move_of_a_host_atom_Å": 0.25, "the_cell's_moment_μB": 2, "moment_on_the_guest_μB": 1.74, "highest_filled_orbital": {"eV": 3.51, "percent_on_the_guest": 77}, "lowest_empty_orbital": {"eV": 4.3, "percent_on_the_guest": 74}}, "-4": {"nearest_atoms_Å": {"O": [2.04, 2.1, 2.16, 2.2, 2.75], "Hf": [2.6, 2.74]}, "guest_off_its_site_Å": 0.53, "largest_move_of_a_host_atom_Å": 1.81, "the_cell's_moment_μB": 1, "moment_on_the_guest_μB": 0.9, "highest_filled_orbital": {"eV": 2.64, "percent_on_the_guest": 62}, "lowest_empty_orbital": {"eV": 3.84, "percent_on_the_guest": 61}}, "-5": {"nearest_atoms_Å": {"O": [2.1, 2.15, 2.21, 2.23, 2.83], "Hf": [2.56, 2.61]}, "guest_off_its_site_Å": 0.6, "largest_move_of_a_host_atom_Å": 1.84, "the_cell's_moment_μB": 0, "highest_filled_orbital": {"eV": 3.05, "percent_on_the_guest": 67}, "lowest_empty_orbital": {"eV": 4.85, "percent_on_the_guest": 1}}}}, "HSE06": {"moments_and_shares": "Hirshfeld's and Voronoi's, in our DFT code", "nearest_atoms_of_the_replaced_atom_Å": {"O": [2.04, 2.05, 2.13, 2.14, 2.16, 2.24, 2.25]}, "by_charge": {"+3": {"nearest_atoms_Å": {"O": [1.81, 1.82, 1.87, 1.93, 1.98, 2.13, 2.17]}, "guest_off_its_site_Å": 0.03, "largest_move_of_a_host_atom_Å": 0.28, "the_cell's_moment_μB": 0, "highest_filled_orbital": {"eV": -0.13, "percent_on_the_guest": 0}, "lowest_empty_orbital": {"eV": 2.54, "percent_on_the_guest": 52}}, "+2": {"nearest_atoms_Å": {"O": [1.84, 1.88, 1.97, 1.99, 2.0, 2.13, 2.2]}, "guest_off_its_site_Å": 0.06, "largest_move_of_a_host_atom_Å": 0.21, "the_cell's_moment_μB": 1, "moment_on_the_guest_μB": 0.75, "highest_filled_orbital": {"eV": 1.03, "percent_on_the_guest": 49}, "lowest_empty_orbital": {"eV": 3.13, "percent_on_the_guest": 52}}, "+1": {"nearest_atoms_Å": {"O": [1.94, 1.98, 1.99, 2.06, 2.07, 2.12, 2.12]}, "guest_off_its_site_Å": 0.05, "largest_move_of_a_host_atom_Å": 0.14, "the_cell's_moment_μB": 2, "moment_on_the_guest_μB": 1.51, "highest_filled_orbital": {"eV": 1.37, "percent_on_the_guest": 50}, "lowest_empty_orbital": {"eV": 4.41, "percent_on_the_guest": 61}}, "0": {"nearest_atoms_Å": {"O": [1.95, 1.98, 2.03, 2.08, 2.12, 2.13, 2.73]}, "guest_off_its_site_Å": 0.23, "largest_move_of_a_host_atom_Å": 0.25, "the_cell's_moment_μB": 3, "moment_on_the_guest_μB": 2.33, "highest_filled_orbital": {"eV": 1.82, "percent_on_the_guest": 58}, "lowest_empty_orbital": {"eV": 5.25, "percent_on_the_guest": 55}}, "-1": {"nearest_atoms_Å": {"O": [2.0, 2.02, 2.09, 2.14, 2.2, 2.22, 2.7]}, "guest_off_its_site_Å": 0.22, "largest_move_of_a_host_atom_Å": 0.25, "the_cell's_moment_μB": 2, "moment_on_the_guest_μB": 1.62, "highest_filled_orbital": {"eV": 3.84, "percent_on_the_guest": 64}, "lowest_empty_orbital": {"eV": 5.82, "percent_on_the_guest": 47}}, "-4": {"nearest_atoms_Å": {"O": [2.02, 2.08, 2.14, 2.19, 2.75], "Hf": [2.59, 2.73]}, "guest_off_its_site_Å": 0.55, "largest_move_of_a_host_atom_Å": 1.82, "the_cell's_moment_μB": 1, "moment_on_the_guest_μB": 0.83, "highest_filled_orbital": {"eV": 3.06, "percent_on_the_guest": 52}, "lowest_empty_orbital": {"eV": 5.2, "percent_on_the_guest": 42}}, "-5": {"nearest_atoms_Å": {"O": [2.08, 2.13, 2.2, 2.22, 2.83], "Hf": [2.55, 2.61]}, "guest_off_its_site_Å": 0.61, "largest_move_of_a_host_atom_Å": 1.84, "the_cell's_moment_μB": 0, "highest_filled_orbital": {"eV": 3.49, "percent_on_the_guest": 56}, "lowest_empty_orbital": {"eV": 6.02, "percent_on_the_guest": 1}}}}, "DD-RSH-CAM": {"moments_and_shares": "Hirshfeld's and Voronoi's, in our DFT code", "nearest_atoms_of_the_replaced_atom_Å": {"O": [2.05, 2.05, 2.13, 2.14, 2.15, 2.24, 2.25]}, "by_charge": {"+3": {"nearest_atoms_Å": {"O": [1.79, 1.82, 1.86, 1.91, 1.99, 2.14, 2.2]}, "guest_off_its_site_Å": 0.04, "largest_move_of_a_host_atom_Å": 0.3, "the_cell's_moment_μB": 0, "highest_filled_orbital": {"eV": -0.14, "percent_on_the_guest": 0}, "lowest_empty_orbital": {"eV": 3.58, "percent_on_the_guest": 53}}, "+2": {"nearest_atoms_Å": {"O": [1.84, 1.88, 1.96, 1.98, 1.99, 2.12, 2.21]}, "guest_off_its_site_Å": 0.05, "largest_move_of_a_host_atom_Å": 0.22, "the_cell's_moment_μB": 1, "moment_on_the_guest_μB": 0.79, "highest_filled_orbital": {"eV": 0.85, "percent_on_the_guest": 47}, "lowest_empty_orbital": {"eV": 4.07, "percent_on_the_guest": 53}}, "+1": {"nearest_atoms_Å": {"O": [1.93, 1.98, 1.98, 2.05, 2.07, 2.12, 2.13]}, "guest_off_its_site_Å": 0.05, "largest_move_of_a_host_atom_Å": 0.15, "the_cell's_moment_μB": 2, "moment_on_the_guest_μB": 1.56, "highest_filled_orbital": {"eV": 1.23, "percent_on_the_guest": 49}, "lowest_empty_orbital": {"eV": 5.63, "percent_on_the_guest": 60}}, "0": {"nearest_atoms_Å": {"O": [1.94, 1.97, 2.03, 2.08, 2.11, 2.14, 2.73]}, "guest_off_its_site_Å": 0.24, "largest_move_of_a_host_atom_Å": 0.26, "the_cell's_moment_μB": 3, "moment_on_the_guest_μB": 2.38, "highest_filled_orbital": {"eV": 1.66, "percent_on_the_guest": 57}, "lowest_empty_orbital": {"eV": 6.49, "percent_on_the_guest": 51}}, "-1": {"nearest_atoms_Å": {"O": [2.0, 2.02, 2.1, 2.14, 2.2, 2.22, 2.71]}, "guest_off_its_site_Å": 0.22, "largest_move_of_a_host_atom_Å": 0.25, "the_cell's_moment_μB": 2, "moment_on_the_guest_μB": 1.65, "highest_filled_orbital": {"eV": 4.03, "percent_on_the_guest": 66}, "lowest_empty_orbital": {"eV": 7.03, "percent_on_the_guest": 37}}, "-4": {"nearest_atoms_Å": {"O": [2.01, 2.09, 2.14, 2.2, 2.77], "Hf": [2.59, 2.73]}, "guest_off_its_site_Å": 0.55, "largest_move_of_a_host_atom_Å": 1.83, "the_cell's_moment_μB": 1, "moment_on_the_guest_μB": 0.91, "highest_filled_orbital": {"eV": 3.4, "percent_on_the_guest": 53}, "lowest_empty_orbital": {"eV": 6.4, "percent_on_the_guest": 37}}, "-5": {"nearest_atoms_Å": {"O": [2.08, 2.14, 2.2, 2.23, 2.85], "Hf": [2.55, 2.6]}, "guest_off_its_site_Å": 0.62, "largest_move_of_a_host_atom_Å": 1.85, "the_cell's_moment_μB": 0, "highest_filled_orbital": {"eV": 3.75, "percent_on_the_guest": 58}, "lowest_empty_orbital": {"eV": 7.14, "percent_on_the_guest": 1}}}}}, "structure": {"host": {"relaxed_in": "r²SCAN", "relaxed_by": "our DFT code", "cell": {"a": 5.113, "b": 5.182, "c": 5.295, "beta": 99.47}, "sites": [["Hf", "4e", 0.2237, 0.0419, 0.2917], ["O", "4e", 0.052, 0.7423, 0.5215], ["O", "4e", 0.4299, 0.1661, 0.6561]], "starting_structure": "a measured one from the Crystallography Open Database"}, "defect_in_r²SCAN": {"supercell_vectors_Å": [[5.978, -5.182, -5.23], [5.978, 5.182, -5.23], [3.385, 0.0, 10.441]], "the_16_nearest_atoms_from_the_guest_by_charge_Å": {"+3": [["O", 1.08, 1.36, -0.63], ["O", 1.52, -1.04, 0.23], ["O", -0.57, -1.34, -1.24], ["O", -1.46, 1.02, 0.85], ["O", 0.66, 0.56, 1.81], ["O", -1.09, 0.99, -1.59], ["O", -1.03, -1.5, 1.2], ["Hf", 2.48, -0.44, 2.23], ["Hf", -0.44, 2.19, 2.63], ["Hf", 0.39, 2.18, -2.66], ["Hf", -2.25, -2.64, -0.4], ["Hf", -2.27, 2.62, -0.47], ["Hf", -2.69, -0.51, 2.21], ["Hf", -1.83, -0.43, -3.08], ["O", -3.41, -1.14, 0.34], ["O", 2.14, -1.94, -2.3]], "+2": [["O", 1.08, 1.38, -0.68], ["O", 1.53, -1.1, 0.23], ["O", 0.67, 0.58, 1.79], ["O", -0.57, -1.42, -1.31], ["O", -1.5, 1.02, 0.89], ["O", -1.11, 0.97, -1.58], ["O", -1.06, -1.53, 1.18], ["Hf", 2.47, -0.46, 2.19], ["Hf", -0.46, 2.16, 2.61], ["Hf", 0.39, 2.15, -2.66], ["Hf", -2.23, -2.62, -0.42], ["Hf", -2.27, 2.58, -0.46], ["Hf", -2.69, -0.51, 2.18], ["Hf", -1.81, -0.46, -3.07], ["O", -3.43, -1.15, 0.32], ["O", 1.28, -1.96, 2.86]], "+1": [["O", 1.64, -1.05, 0.21], ["O", 1.17, 1.46, -0.73], ["O", 0.73, 0.65, 1.76], ["O", -1.52, 1.09, 0.92], ["O", -0.59, -1.43, -1.4], ["O", -1.01, -1.5, 1.14], ["O", -1.08, 0.98, -1.58], ["Hf", 2.49, -0.43, 2.14], ["Hf", -0.42, 2.18, 2.59], ["Hf", -2.2, -2.58, -0.46], ["Hf", 0.45, 2.15, -2.64], ["Hf", -2.65, -0.45, 2.16], ["Hf", -2.22, 2.6, -0.46], ["O", -3.38, -1.1, 0.28], ["Hf", -1.77, -0.44, -3.08], ["O", 1.3, -1.92, 2.85]], "0": [["O", 1.68, -1.0, 0.08], ["O", 0.7, 0.76, 1.72], ["O", 1.02, 1.53, -0.88], ["O", -1.11, -1.45, 1.02], ["O", -1.62, 1.17, 0.75], ["O", -0.72, -1.27, -1.57], ["O", -1.35, 1.28, -1.99], ["Hf", 2.44, -0.35, 2.0], ["Hf", -0.51, 2.27, 2.42], ["Hf", -2.28, -2.46, -0.64], ["Hf", -2.75, -0.35, 2.0], ["O", 1.22, -1.84, 2.7], ["Hf", -2.27, 2.66, -0.65], ["Hf", 0.32, 2.22, -2.8], ["O", -3.48, -1.0, 0.13], ["O", 3.46, 1.19, 0.77]], "-1": [["O", 0.72, 0.72, 1.75], ["O", 1.76, -1.03, 0.09], ["O", 1.12, 1.53, -0.92], ["O", -1.11, -1.52, 1.04], ["O", -0.68, -1.34, -1.61], ["O", -1.7, 1.18, 0.83], ["O", -1.3, 1.25, -1.99], ["Hf", 2.46, -0.38, 1.98], ["Hf", -0.49, 2.23, 2.41], ["Hf", -2.69, -0.36, 1.99], ["Hf", -2.23, -2.47, -0.63], ["Hf", -2.22, 2.62, -0.64], ["O", 1.25, -1.87, 2.7], ["Hf", 0.38, 2.19, -2.79], ["O", -3.45, -1.03, 0.12], ["Hf", -1.81, -0.33, -3.24]], "-4": [["O", 1.63, -1.21, -0.19], ["O", 1.05, 1.36, -1.21], ["O", -1.89, 0.94, 0.43], ["O", -1.17, -1.73, 0.71], ["Hf", -0.46, 1.73, 1.89], ["Hf", 2.1, -0.46, 1.7], ["O", -0.81, -1.72, -1.99], ["O", -1.37, 0.99, -2.3], ["Hf", -2.73, -0.59, 1.69], ["O", 0.65, 0.56, 3.22], ["O", 1.18, -2.14, 2.4], ["Hf", -2.32, 2.4, -0.98], ["O", 3.41, 0.97, 0.48], ["Hf", 0.3, 1.94, -3.1], ["Hf", -2.29, -2.74, -0.94], ["O", -1.19, 3.44, 0.69]], "-5": [["O", 1.67, -1.23, -0.31], ["O", 1.09, 1.31, -1.3], ["O", -1.96, 0.92, 0.43], ["O", -1.15, -1.8, 0.66], ["Hf", -0.46, 1.71, 1.84], ["Hf", 2.02, -0.47, 1.59], ["O", -0.79, -1.77, -2.05], ["O", -1.35, 0.94, -2.37], ["Hf", -2.67, -0.64, 1.63], ["O", 0.66, 0.53, 3.18], ["Hf", -2.26, 2.32, -1.02], ["O", 1.21, -2.2, 2.34], ["O", 3.45, 0.94, 0.41], ["O", -1.16, 3.42, 0.63], ["Hf", 0.34, 1.88, -3.16], ["Hf", -2.26, -2.79, -1.0]]}}}, "notes": {"on all the methods": ["Charges from +3 to −5 were calculated, in a supercell of 72 atoms whose images lie 9.5 Å apart. There, at one mean-value k-point, away from Γ, VASP relaxed 171 defect structures with PBEsol, and then, with r²SCAN, the best at each charge that the defect held. A relaxation stops, often at its first step in the second functional, once it is predicted to gain under 4 meV more in the first or 8 meV in the second (16 after its first step), and that gain is counted. One that runs out of steps may have up to 50 meV left. The size correction (after Kumagai and Oba) uses a static permittivity of 15 to 20 by axis. Of the structures in PBEsol, 68 began from random distortions, at charges of +3, +2, +1, 0, −1, −2, −3, −4 and −5, and four of these came to no usable end. Where PBEsol left other forms near the best there, the lowest few were relaxed in r²SCAN too. Last, 18 in PBEsol began from the best structure of a nearby charge. That stage found no clearly lower state that is counted.", "Only the nearest neighbours are listed, so longer bonds may be left out.", "Every value leaves out spin–orbit coupling, which in r²SCAN hardly changes the host's gap. It is strong in the 5d shell of Re, so any level or spin that involves that shell is less sure.", "The host was relaxed with its symmetry kept. On a coarser k-mesh that both codes took, VASP's gap with the supercell's PAW files differs from our DFT code's in HSE06 by −0.087 eV (−1.5%), and in DD-RSH-CAM by −0.165 eV (−2.4%). The conduction-band bottom is set by our DFT code's gap, so depths below it from VASP's cells would change by as much against VASP's own.", "DD-RSH-CAM's share of exact exchange comes from the electronic permittivity in r²SCAN, and wasn't made self-consistent. Fitted to the screening in the random-phase approximation on r²SCAN's bands, its inverse range is 1.51 Å⁻¹.", "The search can still miss a lower structure. In 91 settled defects of a random sample, twelve further random starting structures at each charge that they held lowered the least energy at some Fermi level by over 0.1 eV in 11, in r²SCAN's first supercell. The median of those falls was 0.4 eV (17% of the gap), and the largest 1.9 eV. Counting unstable charges too, 27 of 424 states fell by over 0.1 eV. This record's values include no such further random structures.", "To scale any error here, 0.1 eV is 1.8% of this crystal's gap in HSE06. The tests and other runs of ours that the methods' notes cite mostly used earlier builds of the programs."], "on r²SCAN": ["Aligned by the mean electrostatic potential, HSE06's valence-band top lies 0.70 eV below r²SCAN's, and its conduction-band bottom 0.43 eV above r²SCAN's, whose gap is 4.55 eV with the supercell's settings. Unless it is said below, a deep level stays put while those edges move, so its depth changes by that edge's shift.", "With r²SCAN, VASP also relaxed the states that are stable or nearly so in a larger supercell, of 144 atoms whose images lie 12.4 Å apart, and corrected them likewise. That changed their energies by +0.06 eV at +3, 0.00 eV at +2, 0.00 eV at +1, +0.02 eV at 0, +0.04 eV at −1, +0.09 eV at −2, +0.11 eV at −3, −0.02 eV at −4 and −0.01 eV at −5. The results include those changes, while the structures and the relaxation that follows a capture are the first cell's. Any other charge takes the change of the nearest one that was repeated. Counting from the valence-band top, the first cell alone gave (+3/+2) at 1.29 eV; (+2/+1) at 1.83 eV; (+1/0) at 2.91 eV; (0/−1) at 4.46 eV; (−1/−3) at 4.82 eV; (−3/−4) at 4.92 eV; (−4/−5) at 4.95 eV.", "The level (−1/−4) takes more than one electron at once (negative U), and there the charge −2 lies 0.24 eV higher and −3 lies 0.05 eV higher.", "At a charge of +3, it has 7 O at 1.85 to 2.18 Å, where Hf had 7 O at 2.04 to 2.25 Å. At a charge of +2, with one unpaired electron and 84% of the atoms' spin on one Re, it has 7 O at 1.88 to 2.21 Å, where Hf had 7 O at 2.04 to 2.25 Å. At a charge of +1, with two unpaired electrons and 84% of the atoms' spin on one Re, it has 7 O at 1.96 to 2.15 Å, where Hf had 7 O at 2.04 to 2.25 Å. At a charge of 0, with three unpaired electrons and 86% of the atoms' spin on one Re, it has 6 O at 1.96 to 2.14 Å, where Hf had 7 O at 2.04 to 2.25 Å (of which 1 O is now 2.73 Å away). At a charge of −1, with two unpaired electrons and 89% of the atoms' spin on one Re, it has 6 O at 2.02 to 2.23 Å, where Hf had 7 O at 2.04 to 2.25 Å (of which 1 O is now 2.69 Å away).", "At a charge of −3 it or the atoms near it can rearrange, but the best such structure that was found misses being stable by 0.05 eV where it comes nearest: it has 5 O at 2.08 to 2.26 Å, where Hf had 7 O at 2.04 to 2.25 Å (of which 2 O are now 2.93 Å away), and lies 0.7 Å off the site, and one O atom has moved 1.0 Å away from the defect's site.", "At a charge of 0 the defect can capture a hole from the valence-band top, which frees 2.93 eV. The atoms then move, by 3.9 amu^½ Å in mass-weighted distance, and give 1.30 eV to phonons, so the emission peaks at 1.63 eV. Of that relaxation, 0.33 eV is the correction for the cell's size, mostly for the ions' polarisation beyond it. The motion and its forces are only those within the cell. By the forces that set off that motion, the phonons' mean energy is 50 meV, and so the Huang–Rhys factor is 26. That makes the band 0.60 eV wide at half its height in the cold, and 0.70 eV at 300 K. The two states' parabolas cross 0.51 eV up, which is the classical barrier to capture without light. Any error in HSE06's gap passes into these energies. Stiff modes rule the phonons' mean energy, so the Huang–Rhys factor is a lower bound. This isn't the light of a transition within Re's own d or f shells, which wasn't calculated. The hole is taken from its band's edge, though by this method it first traps itself in this crystal, by 0.40 eV, which would lower the zero-phonon line by as much. In our tests of an earlier version of this method in GaN, emission peaks were 0.15 to 0.9 eV too low, or 4 to 26% of its gap.", "Where Re has a partly filled d or f shell, its levels are less sure, since r²SCAN misplaces such a shell. At a charge of −5 the correction for the cell's size is 2.0 eV. It takes the charge as a point, and hasn't been tested here at so high a charge, so what rests on that state is less sure than usual.", "O₂ is taken as no richer than at 1000 K and 1 bar, and all else is at 0 K. With the Fermi level less than 1.70 eV above the valence-band top, or less than 0.63 eV below the conduction-band bottom, its energy is below zero, so it would form until it had pushed the Fermi level back.", "The size correction reaches 2.0 eV in the first supercell, so the energy at a charge of −5 is less sure. Its structure at a charge of −4 and −5 isn't described here, and may differ by bonds that are broken or made. HSE06 often makes so wide a gap too narrow, by a few tenths of an eV or, in the widest, by over 2 eV, so levels may lie further from one edge or both than is given, and one just inside the true gap may be missed. The edges' error also passes into the formation energies of charged states, and of those with a shallow or localised carrier.", "The chemical potentials rest on energies at 0 K in r²SCAN, by our DFT code, of the elements, the host and any competing phases, each relaxed within its symmetry and searched for lower magnetic states in small cells. Those phases were picked from lists of known and predicted crystals by earlier calculations and learned potentials' estimates, so one may have been missed. Unmeasured cells that seem to be only the host with a little of the guest weren't counted.", "The formation energy depends only on the difference between the two chemical potentials, and other pairs may give the same."], "on HSE06": ["Our DFT code then relaxed the perfect cell and eleven of the defect's structures in HSE06, on the same lattice. The perfect cell's atoms hardly moved. The valence-band top and the gap of 5.72 eV are HSE06's by our DFT code for the crystal's own cell, whose atoms were relaxed likewise, but on a k-mesh and with its symmetry kept. That widened the gap by 0.04 eV.", "At each structure's end our DFT code searched for a lower electronic state, with the net spin free. The atoms were held in that search, so it can miss a state that is lower only once they have moved. For the states that count it found none more than 0.03 eV lower.", "At a charge of −2 the defect was also relaxed from the structure and spin that it has in DD-RSH-CAM, which gave no clearly lower state that it holds tightly.", "With r²SCAN, VASP also relaxed the states that are stable or nearly so in a larger supercell, of 144 atoms whose images lie 12.4 Å apart, and corrected them likewise. That changed their energies by +0.06 eV at +3, 0.00 eV at +2, 0.00 eV at +1, +0.02 eV at 0, +0.04 eV at −1, +0.09 eV at −2, +0.11 eV at −3, −0.02 eV at −4 and −0.01 eV at −5. HSE06 wasn't run in that cell, and its energies at those charges are given the same changes. Any other charge takes the change of the nearest one that was repeated.", "As the Fermi level rises through the gap, the defect's charge goes from +3 to +2, then +1, then 0, then −1, then −4, then −5. (+3/+2) lies 1.19 eV above the valence-band top and 4.53 eV below the conduction-band bottom. (+2/+1) lies 1.88 eV above the valence-band top and 3.84 eV below the conduction-band bottom. (+1/0) lies 2.98 eV above the valence-band top and 2.75 eV below the conduction-band bottom. (0/−1) lies 4.67 eV above the valence-band top and 1.06 eV below the conduction-band bottom. (−1/−4) lies 5.02 eV above the valence-band top and 0.70 eV below the conduction-band bottom. It takes more than one electron at once (negative U), and there the charge −2 lies 0.31 eV higher and −3 lies 0.16 eV higher. (−4/−5) lies 5.21 eV above the valence-band top and 0.52 eV below the conduction-band bottom.", "Counting from the valence-band top, the study from r²SCAN's energies, in HSE06's gap of 5.68 eV on r²SCAN's structure, has (+3/+2) at 1.23 eV; (+2/+1) at 1.83 eV; (+1/0) at 2.93 eV; (0/−1) at 4.48 eV; (−1/−4) at 4.83 eV; (−4/−5) at 4.95 eV.", "At a charge of +3, it has 7 O at 1.81 to 2.17 Å, where Hf had 7 O at 2.04 to 2.24 Å. At a charge of +2, with one unpaired electron and 75% of the atoms' spin on one Re, it has 7 O at 1.84 to 2.20 Å, where Hf had 7 O at 2.04 to 2.24 Å. At a charge of +1, with two unpaired electrons and 76% of the atoms' spin on one Re, it has 7 O at 1.94 to 2.12 Å, where Hf had 7 O at 2.04 to 2.24 Å. At a charge of 0, with three unpaired electrons and 78% of the atoms' spin on one Re, it has 6 O at 1.95 to 2.13 Å, where Hf had 7 O at 2.04 to 2.24 Å (of which 1 O is now 2.73 Å away). At a charge of −1, with two unpaired electrons and 81% of the atoms' spin on one Re, it has 6 O at 2.00 to 2.22 Å, where Hf had 7 O at 2.04 to 2.24 Å (of which 1 O is now 2.70 Å away).", "At a charge of −3 it can rearrange, but the best such structure that was found misses being stable by 0.16 eV where it comes nearest: it has 5 O at 2.07 to 2.25 Å, where Hf had 7 O at 2.04 to 2.24 Å (of which 2 O are now 2.92 Å away), and lies 0.7 Å off the site, and one O atom has moved 1.0 Å off its site.", "The defect's own relaxation in HSE06 gained 0.12 eV at +3, 0.06 eV at +2, 0.03 eV at +1, 0.01 eV at 0, 0.01 eV at −1, 0.02 eV at −2, 0.02 eV at −3, 0.04 eV at −4 and 0.03 eV at −5.", "At a charge of 0 the defect can capture a hole from the valence-band top, which frees 2.98 eV. The atoms then move, by 4.0 amu^½ Å in mass-weighted distance, and give 1.43 eV to phonons, so the emission peaks at 1.55 eV. Of that relaxation, 0.35 eV is the correction for the cell's size, mostly for the ions' polarisation beyond it. The motion and its forces are only those within the cell. By the forces that set off that motion, the phonons' mean energy is 55 meV, and so the Huang–Rhys factor is 26. That makes the band 0.66 eV wide at half its height in the cold, and 0.75 eV at 300 K. The two states' parabolas cross 0.42 eV up, which is the classical barrier to capture without light. Any error in HSE06's gap passes into these energies. Stiff modes rule the phonons' mean energy, so the Huang–Rhys factor is a lower bound. This isn't the light of a transition within Re's own d or f shells, which wasn't calculated. This hybrid's light, as it's calculated here, wasn't checked against measurement.", "Where Re has a partly filled d or f shell, its levels are less sure, since its starting structures and spins come from semilocal functionals, and a hybrid too can misplace such a shell. At a charge of −5 the correction for the cell's size is 2.4 eV. It takes the charge as a point, and hasn't been tested here at so high a charge, so what rests on that state is less sure than usual.", "HSE06 often makes so wide a gap too narrow, by a few tenths of an eV or, in the widest, by over 2 eV, so levels may lie further from one edge or both than is given, and one just inside the true gap may be missed."], "on DD-RSH-CAM": ["Our DFT code then relaxed the perfect cell and eleven of the defect's structures in DD-RSH-CAM, on the same lattice. The perfect cell's atoms moved by up to 0.02 Å, which gained 0.04 eV, and the defect's structures were given the same moves beforehand. The valence-band top and the gap of 6.84 eV are DD-RSH-CAM's by our DFT code for the crystal's own cell, whose atoms were relaxed likewise, but on a k-mesh and with its symmetry kept. That widened the gap by 0.09 eV. DD-RSH-CAM's share of exact exchange falls from 100% at short range to 22% at long range, which is the inverse of the crystal's electronic permittivity, and is half way between at 0.3 Å. Where a band edge is made of d levels whose shell isn't full, DD-RSH-CAM's gap can be far too wide: by 1 to 3 eV in the monoxides from MnO to NiO (Liu et al., 2020, J. Phys.: Condens. Matter 32, 015502). In our tests it is 0.7 eV too wide in TiO₂, whose shell is empty, and in LiCoO₂, whose cobalt has no moment, it is 6.5 eV where HSE06 gives 4.2.", "At each structure's end our DFT code searched for a lower electronic state, with the net spin free. The atoms were held in that search, so it can miss a state that is lower only once they have moved. For the states that count it found none more than 0.03 eV lower.", "At a charge of −2 the defect was also relaxed from the structure and spin that it has in HSE06, which gave no clearly lower state that it holds tightly.", "With r²SCAN, VASP also relaxed the states that are stable or nearly so in a larger supercell, of 144 atoms whose images lie 12.4 Å apart, and corrected them likewise. That changed their energies by +0.06 eV at +3, 0.00 eV at +2, 0.00 eV at +1, +0.02 eV at 0, +0.04 eV at −1, +0.09 eV at −2, +0.11 eV at −3, −0.02 eV at −4 and −0.01 eV at −5. DD-RSH-CAM wasn't run in that cell, and its energies at those charges are given the same changes. Any other charge takes the change of the nearest one that was repeated.", "As the Fermi level rises through the gap, the defect's charge goes from +3 to +2, then +1, then 0, then −1, then −4, then −5. (+3/+2) lies 1.67 eV above the valence-band top and 5.17 eV below the conduction-band bottom. (+2/+1) lies 2.29 eV above the valence-band top and 4.56 eV below the conduction-band bottom. (+1/0) lies 3.39 eV above the valence-band top and 3.45 eV below the conduction-band bottom. (0/−1) lies 5.41 eV above the valence-band top and 1.43 eV below the conduction-band bottom. (−1/−4) lies 5.88 eV above the valence-band top and 0.97 eV below the conduction-band bottom. It takes more than one electron at once (negative U), and there the charge −2 lies 0.27 eV higher and −3 lies 0.22 eV higher. (−4/−5) lies 6.02 eV above the valence-band top and 0.82 eV below the conduction-band bottom.", "Counting from the valence-band top, the study from r²SCAN's energies, in HSE06's gap of 5.7 eV, has (+3/+2) at 1.23 eV; (+2/+1) at 1.83 eV; (+1/0) at 2.93 eV; (0/−1) at 4.48 eV; (−1/−4) at 4.83 eV; (−4/−5) at 4.95 eV. That puts (+3/+2) 4.45 eV, (+2/+1) 3.86 eV, (+1/0) 2.76 eV, (0/−1) 1.21 eV, (−1/−4) 0.85 eV and (−4/−5) 0.73 eV below HSE06's conduction-band bottom.", "At a charge of +3, it has 7 O at 1.79 to 2.20 Å, where Hf had 7 O at 2.04 to 2.25 Å. At a charge of +2, with one unpaired electron and 79% of the atoms' spin on one Re, it has 7 O at 1.84 to 2.21 Å, where Hf had 7 O at 2.04 to 2.25 Å. At a charge of +1, with two unpaired electrons and 78% of the atoms' spin on one Re, it has 7 O at 1.93 to 2.13 Å, where Hf had 7 O at 2.04 to 2.25 Å. At a charge of 0, with three unpaired electrons and 80% of the atoms' spin on one Re, it has 6 O at 1.94 to 2.14 Å, where Hf had 7 O at 2.04 to 2.25 Å (of which 1 O is now 2.73 Å away). At a charge of −1, with two unpaired electrons and 83% of the atoms' spin on one Re, it has 6 O at 2.00 to 2.22 Å, where Hf had 7 O at 2.04 to 2.25 Å (of which 1 O is now 2.71 Å away).", "At a charge of −3 it can rearrange, but the best such structure that was found misses being stable by 0.22 eV where it comes nearest: it has 5 O at 2.07 to 2.26 Å, where Hf had 7 O at 2.04 to 2.25 Å (of which 2 O are now 2.93 Å away), and lies 0.7 Å off the site, and one O atom has moved 1.0 Å off its site.", "The defect's own relaxation in DD-RSH-CAM gained 0.24 eV at +3, 0.10 eV at +2, 0.04 eV at +1, 0.02 eV at 0, 0.02 eV at −1, 0.11 eV at −2, 0.02 eV at −3, 0.04 eV at −4 and 0.03 eV at −5.", "At a charge of +1 the defect can capture an electron from the conduction-band bottom, which frees 3.45 eV. The atoms then move, by 4.1 amu^½ Å in mass-weighted distance, and give 1.83 eV to phonons, so the emission peaks at 1.62 eV. Of that relaxation, 0.34 eV is the correction for the cell's size, mostly for the ions' polarisation beyond it. The motion and its forces are only those within the cell. By the forces that set off that motion, the phonons' mean energy is 64 meV, and so the Huang–Rhys factor is 29. That makes the band 0.81 eV wide at half its height in the cold, and 0.88 eV at 300 K. The two states' parabolas cross 0.36 eV up, which is the classical barrier to capture without light. Any error in DD-RSH-CAM's gap passes into these energies. Stiff modes rule the phonons' mean energy, so the Huang–Rhys factor is a lower bound. This isn't the light of a transition within Re's own d or f shells, which wasn't calculated. This hybrid's light, as it's calculated here, wasn't checked against measurement.", "Where Re has a partly filled d or f shell, its levels are less sure, since its starting structures and spins come from semilocal functionals, and a hybrid too can misplace such a shell. At a charge of −5 the correction for the cell's size is 2.5 eV. It takes the charge as a point, and hasn't been tested here at so high a charge, so what rests on that state is less sure than usual."]}, "run_times": ["HSE06 single point, with a search for lower states, in our DFT code (72 atoms): 380 s on 8 vCPUs (AMD EPYC).", "HSE06 relaxation, with a search for lower states, in our DFT code, 3 runs (72 atoms): 234 to 2,932 s each on 8 vCPUs (AMD EPYC, Intel Xeon).", "HSE06 band edges of the host in our DFT code (12 atoms): 18 s on 16 vCPUs (AMD EPYC).", "HSE06 relaxation of the host's own cell in our DFT code (12 atoms): 77 s on 8 vCPUs (AMD EPYC).", "HSE06 band edges of the host in our DFT code (12 atoms): 34 s on 8 vCPUs (AMD EPYC).", "HSE06 relaxation, with a search for lower states, in our DFT code, 9 runs (72 atoms): 26 to 48 s each on one H200.", "DD-RSH-CAM single point, with a search for lower states, in our DFT code (72 atoms): 658 s on 8 vCPUs (AMD EPYC).", "DD-RSH-CAM relaxation, with a search for lower states, in our DFT code, 3 runs (72 atoms): 457 to 2,675 s each on 8 vCPUs (AMD EPYC, Intel Xeon).", "DD-RSH-CAM band edges of the host in our DFT code (12 atoms): 44 s on 16 vCPUs (AMD EPYC).", "DD-RSH-CAM relaxation of the host's own cell in our DFT code (12 atoms): 110 s on 8 vCPUs (AMD EPYC).", "DD-RSH-CAM band edges of the host in our DFT code (12 atoms): 155 s on 8 vCPUs (Intel Xeon).", "DD-RSH-CAM relaxation, with a search for lower states, in our DFT code, 9 runs (72 atoms): 35 to 86 s each on one H200.", "HSE06 single point, with a search for lower states, in our DFT code (72 atoms): 27 s on one H200.", "DD-RSH-CAM single point, with a search for lower states, in our DFT code (72 atoms): 32 s on one H200.", "HSE06 single point of a reference in our DFT code, 2 runs (2 atoms): 48 to 61 s each on 8 vCPUs (AMD EPYC).", "r²SCAN single point, with a search for lower states, in our DFT code, 8 runs (72 atoms): 41 to 162 s each on 8 vCPUs (AMD EPYC).", "r²SCAN single point of a reference in our DFT code, 2 runs (2 atoms): 6 to 7 s each on 8 vCPUs (AMD EPYC).", "G₀W₀ of the host in our DFT code (12 atoms): 7 s on 32 vCPUs (AMD EPYC).", "G₀W₀ of a doped supercell in our DFT code, 2 runs (72 atoms): 61 to 72 s each on 16 vCPUs (AMD EPYC)."]}